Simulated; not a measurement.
{"formula": "Sc5PdIn4", "space_group": "P4/mmm", "property": "electric field gradients and quadrupole couplings", "method": {"name": "r²SCAN", "program": "our DFT code", "known_error": "In our tests on 74 crystals, none a known magnet or with a U, 83 quadrupole couplings lay typically 10% from the measured ones, but small ones can be far off, and in four salts with nearly degenerate d orbitals Fe's Mössbauer splittings were mostly 1.6 to 3 times too large."}, "notes": ["The gradients are for atoms at rest. Vzz is the tensor's principal value of largest size. A coupling is the size of eQVzz/h, for the isotope's tabulated quadrupole moment Q (Stone, IAEA, INDC(NDS)-0833, 2021). A site's number counts its element's sites in the structure's order.", "Spin–orbit coupling is left out, which can move the gradients at and beside In. In our tests it moved some heavy elements' by next to nothing, and Bi's in Bi₂Se₃ by over half.", "The gradient at Pd is what is left of large parts that cancel. In our repeats of gradients over 0.3 × 10²¹ V/m² that passed our other checks, our DFT code's and VASP's sizes differed by over a quarter at 3 of 36 sites of Pd and 12 of 55 of Pt.", "The gradients are those of the magnetic state, whose order, uneven filling of the orbitals or slight distortion can give a site a gradient or an asymmetry that the structure's symmetry forbids. Where it makes a site's atoms differ, the largest is given. An NQR line leaves out the hyperfine field of that order, which would split it.", "The remaining notes are on the crystal's structure and ground state.", "r²SCAN can give a metal moments that are too large, or that the real one lacks, and can choose the wrong order."], "caution": "Some of these results are doubtful; see the notes after them.", "values": {"sites": {"Sc1": {"Vzz_1e21_V_per_m2": 1.24, "asymmetry": 0.0, "isotope": "45Sc", "quadrupole_coupling_size_MHz": 6.6, "highest_NQR_line_MHz": 1.41}, "Sc2": {"Vzz_1e21_V_per_m2": 1.19, "asymmetry": 0.0, "isotope": "45Sc", "quadrupole_coupling_size_MHz": 6.33, "highest_NQR_line_MHz": 1.36}, "Sc3": {"Vzz_1e21_V_per_m2": 0.22, "asymmetry": 0.0, "isotope": "45Sc", "quadrupole_coupling_size_MHz": 1.17, "highest_NQR_line_MHz": 0.251}, "Pd": {"Vzz_1e21_V_per_m2": 4.1, "asymmetry": 0.0, "isotope": "105Pd", "quadrupole_coupling_size_MHz": 65.5, "highest_NQR_line_MHz": 19.6}, "In1": {"Vzz_1e21_V_per_m2": -12.5, "asymmetry": 0.0, "Vzz_axis": "along c", "isotope": "115In", "quadrupole_coupling_size_MHz": 234, "highest_NQR_line_MHz": 39.0}, "In2": {"Vzz_1e21_V_per_m2": -11.2, "asymmetry": 0.0, "Vzz_axis": "along c", "isotope": "115In", "quadrupole_coupling_size_MHz": 210, "highest_NQR_line_MHz": 34.9}}}, "structure": {"cell": {"a": 3.242, "c": 20.45}, "sites": [["Sc", "1a", 0, 0, 0], ["Sc", "2g", 0, 0, 0.2102], ["Sc", "2g", 0, 0, 0.4191], ["Pd", "1d", 0.5, 0.5, 0.5], ["In", "2h", 0.5, 0.5, 0.1051], ["In", "2h", 0.5, 0.5, 0.3142]], "relaxed_in": "r²SCAN", "starting_structure": "a calculated one from the Alexandria database"}, "ground_state": {"method": "r²SCAN", "program": "our DFT code", "energy_above_hull_meV_per_atom": 31, "magnetic_order": "ferrimagnetic", "kind_of_order_is_decided_in_this_method": false}, "notes_on_the_results": {"notes": ["By Löwdin's projections, In1's p orbital along the axis of Vzz holds 1.02 electrons, and the two across it 0.76 each on average; In2's p orbital along the axis of Vzz holds 1.04 electrons, and the two across it 0.78 each on average. These counts move charge from anions to cations, so they compare only between sites with like neighbours, and to about 0.03 electron. In our tests such counts followed large changes of a gradient, but not always those of about 10%.", "At Sc1, Sc2, Sc3 and Pd, a coarser mesh of k-points may change the gradient by up to a quarter, or by 0.04 × 10²¹ V/m² where it is small.", "The remaining notes are on the crystal's structure and ground state.", "The magnetic order is undecided, since the lowest states are too close to rank with confidence."]}, "run_times": {"this_property": ["Our DFT code, r²SCAN single point with electric field gradients, 2 runs (10 atoms, spin-polarised): 37 s (900 k-points) and 69 s (1,944 k-points) on 16 vCPUs (AMD EPYC).", "Our DFT code, r²SCAN single point (10 atoms, 484 k-points, spin-polarised): 26 s on 16 vCPUs (AMD EPYC).", "Together these used 35 vCPU-minutes."]}}